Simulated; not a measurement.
{"formula": "La5Si2Te", "space_group": "I4/mcm", "property": "orbital make-up of the electronic states", "method": {"name": "r²SCAN, with Löwdin's projections of the states", "program": "our DFT code", "known_error": "In our tests on 61 crystals, our DFT code and VASP agreed within 0.05 eV on a centre and 1 point on a share nine times in ten, but another choice of orbitals often changes a share by 10 to 60% of itself, and typically moves a centre by 0.1 eV, or by 0.3 for an early metal's d and 0.7 for a metal's p."}, "notes": ["Our DFT code projects the states on free atoms' orbitals, made orthogonal by Löwdin's method, and our own script averages over energy, so counts and shares are approximate.", "A shell's centre is the mean energy of the middle 80% of its filled states, over all its element's atoms, and its marks are the means around their 10% and 90% points. Its count includes its share of the bonds, so a formally empty shell has one too.", "Energies are from the Fermi level, and states are counted down to −12 eV, or −17 for La 5d, Si 3p, Te 5s and Te 5p. A shell may have gaps between its marks, so its centre is a mean and needn't be a level. Weight in a distant band can pull a mark far out, and the centre too.", "Densities of states are of both spins, and are converged to about 5%, except beside narrow peaks and in dips. Those at the Fermi level are averaged over about 0.1 eV, so beside a steep edge they take in its tail.", "The rest of the states lies in shells that aren't named, such as most elements' outer s, or in no orbital, as between the atoms. Most metals' empty p shells aren't projected on, so their neighbours' counts and shares take in part of that weight.", "The d shell of La is wide enough to take in part of the neighbours' states, so its weight in the filled states and at the Fermi level can be too high.", "The f shell of La is empty in the free atom, so its count is mixed in from other states, and its weight in the filled states and at the Fermi level depends much on the projection.", "These states are calculated without spin–orbit coupling, which would split Te 5p.", "The remaining notes are on the crystal's structure and ground state.", "r²SCAN can give a metal moments that are too large, or that the real one lacks, and can choose the wrong order."], "caution": "The crystal's structure or ground state is in some doubt; see the notes after the results.", "structure": {"cell": {"a": 8.098, "c": 14.737}, "sites": [["La", "4c", 0, 0, 0], ["La", "16l", 0.1698, 0.6698, 0.1373], ["Si", "8h", 0.3817, 0.8817, 0], ["Te", "4a", 0, 0, 0.25]], "relaxed_in": "r²SCAN", "starting_structure": "a calculated one from the Alexandria database"}, "values": {"filled_shells": {"La 5d": {"electrons_per_atom": 2.3, "centre_eV": -1.62, "lower_mark_eV": -5.6, "upper_mark_eV": -0.3}, "La 4f": {"electrons_per_atom": 0.1, "centre_eV": -1.39, "lower_mark_eV": -4.3, "upper_mark_eV": -0.2}, "Si 3p": {"electrons_per_atom": 2.8, "centre_eV": -2.05, "lower_mark_eV": -3.5, "upper_mark_eV": -1.0}, "Te 5s": {"electrons_per_atom": 1.6, "centre_eV": -12.23, "lower_mark_eV": -12.3, "upper_mark_eV": -12.0}, "Te 5p": {"electrons_per_atom": 4.3, "centre_eV": -4.11, "lower_mark_eV": -4.4, "upper_mark_eV": -3.2}}, "states_at_the_fermi_level_per_eV_per_atom": 0.67, "mean_states_per_eV_per_atom_in_ranges_from_the_fermi_level": {"−1.5 to 0 eV": 0.71, "−0.3 to 0 eV": 0.66, "0 to 0.3 eV": 0.94, "0 to 1.5 eV": 1.13}, "shares_at_the_fermi_level_percent": {"La 5d": 76, "La 4f": 7, "Si 3p": 6, "Te 5p": 1, "the rest": 10}, "states_at_the_fermi_level_per_eV_per_atom_of_its_element": {"La 5d": 0.81, "La 4f": 0.074, "Si 3p": 0.16, "Te 5s": 0.019, "Te 5p": 0.059}}, "ground_state": {"method": "r²SCAN", "program": "our DFT code", "energy_above_hull_meV_per_atom": 42, "magnetic_order": "ferromagnetic"}, "notes_on_the_results": {"notes": ["Within 1.5 eV of the Fermi level the density of states, per eV and atom and averaged over about 0.1 eV, is highest (1.97) at the upper end of that range. Within 1.5 eV of the Fermi level it is lowest (0.23) at −1.20 eV.", "The remaining notes are on the crystal's structure and ground state.", "Started from a learned potential's guess instead, DFT relaxes the crystal into another form, with space group I4/mcm and 30.65 Å³ per atom, which is 8 meV per atom lower, and which the energy above the hull doesn't count."]}, "run_times": {"this_property": ["Our DFT code, r²SCAN single point with density of states (16 atoms, 5×5×5 k-mesh, 10×10×10 k-mesh for the density of states, spin-polarised): 3.5 min on 16 vCPUs (Intel Xeon)."]}}